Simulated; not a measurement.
{"material": "amorphous Ge₃₈Ga₃₀Te₃₂", "nominal_atomic_percent": {"Ga": 30.0, "Ge": 38.0, "Te": 32.0}, "how_its_cells_were_made": "A learned potential (a NEP) cooled 6 melts of about 100 atoms (starting temperature 1200 K) at 0.7 K/ps, under 0.3 GPa, and another, PET-MAD, annealed them. VASP, in r²SCAN+rVV10 without spin, then relaxed each glass's atoms and volume at 0 K. The melts were cooled under a load, which was chosen to bring six trial glasses near their measured densities. So fast a quench leaves more disorder than a real glass has, and the composition may really crystallise or unmix.", "cells": 6, "density": {"method": "The volume that VASP's r²SCAN+rVV10 gave after the learned potential's quench.", "known_error": "It was about 4% under the measured density in 32 chalcogenide glasses and films.", "g_per_cm3": 5.4}, "thermal_conductivity": {"method": "Calculated by the harmonic theory of Allen and Feldman, in r²SCAN+rVV10 without spin, by our plane-wave PAW DFT code. That relaxed each cell's atoms again at its volume, to 0.003 eV/Å, and found its force constants by perturbation theory, at 420 eV and Γ. They were interpolated to 4×4×4 wavevectors, with the long-ranged forces of the Born charges. Those forces are left out in cells 1, 3, 4 and 6, where the filled and empty levels at that k-point, which may be a defect's, lie within 0.5 eV, and the levels there are smeared by 0.05 eV. A mode's diffusivity sums its couplings to the others by the heat flux, and we gave that sum's delta function a Gaussian's standard deviation of 0.43 to 0.45 meV, which is four spacings of the lower half of the modes. The modes have Bose–Einstein statistics, and the structure is frozen at every temperature. Anharmonicity, the long free paths of sound waves, any electrons' heat and a film's interfaces are left out.", "known_error": "It usually reads low, and it failed its check on changes. For about 35 chalcogenide glasses and films at room temperature, it gave a median of about 0.75 of the measured value, and 0.6 to 1.15 for eight in ten. Most bulk selenides read about 0.7, as did Ge₂Sb₂Te₅, the best-measured film, while one laboratory's films and two Te-rich glasses mostly read high. It followed the changes among bulk Ge–Ga–Se glasses, but among like tellurides it did worse than assuming none. Other temperatures are unchecked, and many such glasses soften or crystallise below 600 K.", "numerical_tests": "In tests on about ten chalcogenide cells, another k-point moved the value at 300 K by up to 4%, and the recommended 500 eV by about 1% at most. Leaving out the Born charges' forces lowered it by 2 to 6%. VASP's force constants, with our own sum, gave 7% more in one cell. Twice the atoms moved GeSe₂'s by −1 ± 3%.", "at_300_k_w_per_m_k": 0.225, "its_standard_error_over_the_cells": 0.002, "by_cell_at_300_k_w_per_m_k": {"1": 0.223, "2": 0.223, "3": 0.221, "4": 0.236, "5": 0.224, "6": 0.222}, "thermal_diffusivity_at_300_k_mm2_per_s": 0.156, "by_temperature_w_per_m_k": {"100 K": 0.197, "150 K": 0.213, "200 K": 0.219, "250 K": 0.223, "300 K": 0.225, "400 K": 0.227, "500 K": 0.228, "600 K": 0.228}, "notes_on_the_results": {"cautions": ["Cell 6: It had an imaginary mode of 3.8 cm⁻¹ at Γ, and was pushed along that and relaxed again."]}}, "minimum_thermal_conductivity": {"method": "Cahill and Pohl's formula, for comparison, with the speeds of sound from Voigt's averages of VASP's r²SCAN+rVV10 elastic constants. For those a learned potential proposed how the ions follow a strain.", "known_error": "It reads high. For about 35 chalcogenides, the value at 300 K was a median 1.3 times the measured one, and 1.1 to 2.1 for eight in ten. Such cells' Young's moduli average about 14% under the measured ones, so the speeds are probably a little low.", "longitudinal_and_transverse_speeds_km_per_s": [3.42, 1.97], "at_300_k_w_per_m_k": 0.43, "at_high_temperature_w_per_m_k": 0.45}, "thermodynamics": {"method": "Our harmonic sums over the same r²SCAN+rVV10 modes of our DFT code, at constant volume.", "known_error": "They weren't checked against measurements. They leave out anharmonicity, expansion, the glass transition and the configurational entropy.", "heat_capacity_j_per_g_k": {"100 K": 0.197, "150 K": 0.234, "200 K": 0.252, "250 K": 0.261, "300 K": 0.266, "400 K": 0.272, "500 K": 0.274, "600 K": 0.276}, "vibrational_entropy_at_300_k_j_per_k_and_mole_of_atoms": 40.0, "zero_point_energy_mev_per_atom": 26.1}, "vibrations": {"method": "Our sums over the same harmonic r²SCAN+rVV10 modes and Allen–Feldman diffusivities of our DFT code, with the cells pooled. A participation ratio is 1 where all atoms share a mode's energy equally.", "known_error": "They weren't checked against measurements. In four cells of various glasses, VASP's wavenumbers agreed within about 5 cm⁻¹ (root mean square). So small a cell describes the lowest band poorly, and overstates a localised mode's participation ratio.", "columns": ["per cent of the modes", "their mean diffusivity in mm²/s", "per cent of the conductivity at 300 K", "their mean participation ratio at Γ", "per cent of the infrared intensity at Γ, by the Born charges of cells 2 and 5"], "by_wavenumber_per_cm": {"0 to 20": [0.6, 1.427, 5.6, 0.15, 0.1], "20 to 40": [4.7, 0.451, 14.3, 0.35, 0.9], "40 to 60": [11.5, 0.287, 22.0, 0.46, 2.3], "60 to 80": [14.8, 0.23, 22.6, 0.53, 3.9], "80 to 100": [9.9, 0.154, 10.1, 0.47, 5.4], "100 to 120": [4.6, 0.163, 4.9, 0.35, 4.9], "120 to 140": [6.1, 0.107, 4.2, 0.32, 11.4], "140 to 160": [6.8, 0.083, 3.6, 0.32, 15.3], "160 to 180": [7.5, 0.07, 3.3, 0.28, 14.8], "180 to 200": [7.5, 0.063, 3.0, 0.26, 14.3], "200 to 220": [6.4, 0.059, 2.3, 0.24, 8.9], "220 to 240": [5.4, 0.05, 1.6, 0.21, 6.3], "240 to 260": [5.5, 0.045, 1.5, 0.21, 4.6], "260 to 280": [5.6, 0.024, 0.8, 0.14, 3.9], "280 to 300": [2.6, 0.009, 0.1, 0.07, 2.7], "300 to 320": [0.4, 0.001, 0.0, 0.04, 0.4]}}, "run_times": ["r²SCAN+rVV10 relaxation, perturbation theory and Allen–Feldman sums in our DFT code, 4 runs (100 atoms): 3,217 to 6,521 s each on 16 vCPUs (AMD EPYC).", "r²SCAN+rVV10 relaxation, perturbation theory with a field and Allen–Feldman sums in our DFT code, 2 runs (100 atoms): 3,108 to 3,185 s each on 16 vCPUs (AMD EPYC)."]}